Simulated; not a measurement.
{"formula": "Ni5PdCu6", "space_group": "Immm", "property": "relaxed structure and formation energy", "method": {"name": "r²SCAN", "program": "dft", "known_error": "On magnetic metals in our tests, it missed measured formation enthalpies by 0.08 eV per atom and volumes by 2% on average. Its competing phases and elements may have used any of our builds. Put on one zero, their energies agreed within 0.13 meV per atom in nine of ten, but about one magnetic run in fifty ended in another state."}, "notes": ["A learned potential took the relaxation's first steps, and DFT finished it. No distortion of lower symmetry was looked for, except any that an order of spins or orbitals brings, so the crystal may be unstable against one.", "The hull is built from a list of measured and predicted phases of these elements, in the same method. Most of those were relaxed by a learned potential and then loosely by DFT, which in a few left the potential's cell as it was.", "In our tests the cohesive energies of 22 transition metals missed by 0.4 eV per atom on average, and a compound carries its elements' errors in proportion.", "The states at the Fermi level are averaged over about 0.1 eV.", "A label such as Ni1 counts that element's sites, in the structure's order.", "The formation energy is relative to ferromagnetic fcc Ni, fcc Pd (ferromagnetic in r²SCAN, unlike the real metal; the moments lower that metal by about 10 meV per Pd atom) and fcc Cu.", "Our list of phases has no other structure of this formula, so none was compared."], "caution": "Some of these results are doubtful; see the notes after them.", "structure": {"cell": {"a": 3.531, "b": 7.218, "c": 10.669}, "sites": [["Ni", "2a", 0, 0, 0], ["Ni", "4i", 0, 0, 0.3261], ["Ni", "4j", 0.5, 0, 0.1681], ["Pd", "2d", 0.5, 0, 0.5], ["Cu", "4h", 0, 0.2599, 0.5], ["Cu", "8l", 0, 0.2461, 0.1683]], "relaxed_in": "r²SCAN", "before_relaxation": {"source": "a calculated one from the Alexandria database", "space_group": "Immm", "cell": {"a": 3.648, "b": 6.976, "c": 10.991}, "sites": [["Ni", "2a", 0, 0, 0], ["Ni", "4i", 0, 0, 0.3292], ["Ni", "4j", 0.5, 0, 0.1683], ["Pd", "2d", 0.5, 0, 0.5], ["Cu", "4h", 0, 0.2606, 0.5], ["Cu", "8l", 0, 0.2455, 0.169]]}}, "values": {"formation_energy_eV_per_atom": 0.061, "energy_above_hull_meV_per_atom": 95, "cohesive_energy_eV_per_atom": 4.17, "band_gap_eV": 0.0, "states_at_fermi_level_per_eV_per_atom": 0.76, "unenhanced_sommerfeld_coefficient_mJ_per_K2_per_mol_of_atoms": 1.8, "density_g_per_cm3": 9.54, "volume_Å3_per_atom": 11.33, "magnetic_order": "antiferromagnetic", "kind_of_order_is_decided_in_this_method": false, "net_moment_μB_per_formula_unit": 0.0, "dimensions_of_bonding": 3, "is_polar": false, "nearest_neighbours_Å": {"Ni–Ni": 2.44, "Ni–Cu": 2.45, "Ni–Pd": 2.56}, "neighbours": {"Ni1": "8 Cu (4 at 2.47 and 4 at 2.53 Å) and 4 Ni at 2.52 Å [cuboctahedron]", "Ni2": "2 Ni at 2.44 Å, 8 Cu (2 at 2.45, 4 at 2.55 and 2 at 2.64 Å) and 2 Pd at 2.56 Å [cuboctahedron]", "Ni3": "4 Ni (2 at 2.44 and 2 at 2.52 Å) and 8 Cu (2 at 2.49, 4 at 2.50 and 2 at 2.53 Å) [cuboctahedron]", "Pd": "4 Ni at 2.56 Å and 8 Cu (4 at 2.57 and 4 at 2.58 Å) [cuboctahedron]", "Cu1": "6 Ni (2 at 2.47, 2 at 2.49 and 2 at 2.64 Å), 4 Cu at 2.52 Å and 2 Pd at 2.58 Å [cuboctahedron]", "Cu2": "7 Ni at 2.45 to 2.55 Å, 4 Cu (2 at 2.48 and 2 at 2.52 Å) and 1 Pd at 2.57 Å [cuboctahedron]"}, "shortest_distances_of_other_pairs_Å": {"Pd–Pd": 3.53}, "lowest_mixture_of_other_formulas": [{"formula": "Ni", "share_of_atoms": 0.417}, {"formula": "PdCu3", "space_group": "P4/mmm", "share_of_atoms": 0.333, "formation_energy_eV_per_atom": -0.102, "structure_is_from": "the Materials Project"}, {"formula": "Cu", "share_of_atoms": 0.25}], "energy_above_that_mixture_meV_per_atom": 95}, "notes_on_the_results": {"notes": ["The magnetic order is undecided, since the lowest states are too close to rank with confidence. DFT often gives a metal weak moments that the real one lacks, so this one's may not be real."]}, "run_times": {"relaxation_and_ground_state": ["The learned potential PET-OMat, first guess at the structure, which DFT may not use (12 atoms): 10 s on 4 vCPUs (AMD EPYC).", "r²SCAN single point, 2 runs (12 atoms): 23 s (324 k-points, light settings) and 27 s (80 k-points, spin-polarised) on 4 vCPUs (Intel Xeon).", "r²SCAN single point, 27 runs (spin-polarised): from 9 s (12 atoms, 324 k-points, light settings) to 3.0 min (24 atoms, 216 k-points, light settings) on 16 vCPUs, summing to 19 min.", "r²SCAN relaxation, 2 runs (12 atoms, spin-polarised): 22 s (288 k-points, 5 steps) and 93 s (675 k-points, 6 steps) on 16 vCPUs (Intel Xeon).", "r²SCAN single point, 4 runs (24 atoms, spin-polarised, light settings): from 2.2 min (200 k-points) to 6.2 min (216 k-points) on 16 vCPUs (Intel Xeon), summing to 14 min.", "r²SCAN single point with band energies (12 atoms, 675 k-points, bands at 263 k-points, spin-polarised): 97 s on 16 vCPUs (Intel Xeon).", "Together these used 9.8 vCPU-hours."]}}